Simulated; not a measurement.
{"formula": "BaLaON", "space_group": "Pmc2_1", "property": "electric field gradients and quadrupole couplings", "method": {"name": "r²SCAN", "program": "dft", "known_error": "In our tests on 74 crystals, 83 quadrupole couplings of various elements lay typically 10% from the measured ones, and within 25% four times in five, though small ones can be far off."}, "notes": ["The gradients are for atoms at rest. Vzz is the tensor's principal value of largest size. A coupling is the size of eQVzz/h, for the isotope's tabulated quadrupole moment Q (Stone, IAEA, INDC(NDS)-0833, 2021).", "The remaining notes are on the crystal's structure and ground state.", "The gap in r²SCAN is typically 20 to 30% too narrow, by our tests."], "caution": "Some of these results are doubtful; see the notes after them.", "structure": {"cell": {"a": 4.353, "b": 7.553, "c": 5.715}, "sites": [["Ba", "2a", 0, 0.1702, 0], ["La", "2b", 0.5, 0.3409, 0.5087], ["O", "2a", 0, 0.194, 0.4737], ["N", "2b", 0.5, 0.3583, 0.926]], "relaxed_in": "r²SCAN", "starting_structure": "a calculated one from the Open Quantum Materials Database"}, "values": {"sites": {"Ba": {"Vzz_1e21_V_per_m2": -4.19, "asymmetry": 0.72, "isotope": "137Ba", "quadrupole_coupling_size_MHz": 23.9, "highest_NQR_line_MHz": 12.9}, "La": {"Vzz_1e21_V_per_m2": -7.97, "asymmetry": 0.99, "isotope": "139La", "quadrupole_coupling_size_MHz": 39.7, "highest_NQR_line_MHz": 7.6}, "O": {"Vzz_1e21_V_per_m2": -0.56, "asymmetry": 0.73, "isotope": "17O", "quadrupole_coupling_size_MHz": 0.346, "highest_NQR_line_MHz": 0.096}, "N": {"Vzz_1e21_V_per_m2": -1.08, "asymmetry": 0.15, "Vzz_axis": "at 18° to its shortest bond (to La)", "isotope": "14N", "quadrupole_coupling_size_MHz": 0.535, "highest_NQR_line_MHz": 0.421}}}, "ground_state": {"method": "r²SCAN", "program": "dft", "energy_above_hull_meV_per_atom": 85, "magnetic_order": "none"}, "notes_on_the_results": {"notes": ["Among the atoms of N, Vzz lies along 2 different directions.", "By Löwdin's projections, N's p orbital along the axis of Vzz holds 1.38 electrons, and the two across it 1.37 each on average. These counts move charge from anions to cations, so they compare only between sites with like neighbours, and to about 0.03 electron. In our tests an imbalance of under 0.2 electron followed the gradient poorly.", "Where the asymmetry is near 1, Vzz's sign and axis say little."]}, "run_times": {"this_property": ["r²SCAN single point with electric field gradients (8 atoms, 210 k-points): 14 s on 4 vCPUs (AMD EPYC).", "r²SCAN single point (8 atoms, 210 k-points): 16 s on 4 vCPUs (AMD EPYC).", "Together these used 2.0 vCPU-minutes."]}}